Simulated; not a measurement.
{"formula": "Ta", "space_group": "Im-3m", "property": "surface energy and work function", "of": {"face": "(2 1 1)", "termination": "Ta, with Ta at 1.35 Å beneath it as cut"}, "method": {"name": "r²SCAN on a slab", "program": "dft", "known_error": "In our r²SCAN tests, work functions were 0.2 eV too low on average and up to 0.7 (37 faces of 16 crystals), and five elements' mean surface energies within 21% of measurement; compounds' are untested."}, "notes": ["The surface stress is rough: in our test on one face of a metal, it went from 0.8 to 1.9 N/m with the mesh and the thickness.", "The cut breaks 59.8 Ta–Ta (2.86 to 3.30 Å) bonds per nm², for the two new faces together.", "The slab is bare and stoichiometric. A learned potential (PET-OMat) chose its cut and starting positions, from which r²SCAN relaxed it. A reconstruction may have been missed, and no other thickness was tried.", "The values leave out spin–orbit coupling.", "The remaining notes are on the crystal's structure and ground state.", "A real form can lie above another if it is made at high pressure or temperature. DFT can also misrank two forms, as r²SCAN puts rutile above anatase, and hcp Co above bcc."], "caution": "The crystal's structure or ground state is in some doubt; see the notes after the results.", "values": {"surface_energy_J_per_m2": 2.94, "work_function_eV": 3.94, "tensile_surface_stress_averaged_over_directions_N_per_m": 2.6, "outer_atoms_move_out_from_slab_middle_A": {"Ta": -0.19}}, "measured": ["The measured work function is 4.25 eV, on a polycrystal (quoted by Tran et al., arXiv:1902.07811, 2019).", "The measured work function is 4.1 eV, on the (100) face, on a single crystal (quoted by Tran et al., arXiv:1902.07811, 2019).", "The measured work function is 4.74 eV, on the (110) face, on a single crystal (quoted by Tran et al., arXiv:1902.07811, 2019).", "The measured work function is 4.45 eV, on the (211) face, on a single crystal (quoted by Tran et al., arXiv:1902.07811, 2019).", "A measured value depends on the face, and on how clean and flat the surface was.", "Measured on Ta (Im-3m): mean surface energy 2.5 J/m² (at the melting point).", "Measured on Ta (Im-3m): mean surface energy 2.5 J/m² (solid at melting point).", "Measured on Ta (Im-3m): mean surface energy 2.5 J/m² (solid-vapor, at the melting point).", "Measured: work function 4.352 eV (bcc, single crystal, (211) face).", "Measured: work function 4.45 eV ((211) face)."], "structure": {"cell": {"a": 3.305}, "sites": [["Ta", "2a", 0, 0, 0]], "relaxed_in": "r²SCAN", "starting_structure": "a measured one from the Crystallography Open Database", "slab": {"atoms": 12, "thickness_A": 16.2, "surface_cell": {"a": 2.86, "b": 4.67, "gamma": 90.0}}}, "ground_state": {"method": "r²SCAN", "program": "dft", "energy_above_hull_meV_per_atom": 9, "magnetic_order": "none"}, "notes_on_the_results": {"notes": ["Another cut of this face gives 2.86 J/m².", "The remaining notes are on the crystal's structure and ground state.", "The crystal lies 9 meV per atom above another structure of this formula, a measured one (COD 2105715) in space group P-42_1m."]}, "run_times": {"this_property": ["The learned potential PET-OMat, screening and relaxations of candidate slabs, 3 runs (at most 112 atoms): from 17 s (1 face) to 30 s (7 faces) on 16 vCPUs (AMD EPYC), summing to 64 s.", "r²SCAN relaxation in a fixed cell, 3 runs (cell with vacuum): from 13 s (7 atoms, 169 k-points, 3 steps) to 4.3 min (24 atoms, 52 k-points, 7 steps) on 16 vCPUs, summing to 5.0 min.", "r²SCAN relaxation in a fixed cell (9 atoms, 121 k-points, cell with vacuum, 3 steps): 23 s on 4 vCPUs (AMD EPYC).", "r²SCAN single point, 5 runs: from 11 s (1 atom, 10,108 k-points) to 34 s (1 atom, 11,172 k-points) on 4 vCPUs (AMD EPYC), summing to 1.9 min.", "r²SCAN single point, 3 runs: from 21 s (12 atoms, 228 k-points, cell with vacuum) to 44 s (24 atoms, 114 k-points, cell with vacuum) on 16 vCPUs, summing to 91 s.", "Together these used 2.2 vCPU-hours.", "These runs were for 4 cuts of its faces together."]}}